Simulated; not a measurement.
{"formula": "ScFe4Al8", "space_group": "I4/mmm", "property": "surface energy and work function", "of": {"face": "(1 0 0)", "terminations": ["Al, with Al at 0.48 Å and 4 Fe at 0.75 Å beneath it as cut", "ScAl4, with Al at 1.40 Å beneath it as cut"]}, "method": {"name": "r²SCAN on a slab", "program": "dft", "known_error": "In our r²SCAN tests on four faces of Fe and Ni, work functions were 0.25 to 1.0 eV too low, and Fe's mean surface energy matched measurement; other magnets' are untested."}, "notes": ["The slab was started in the crystal's magnetic order, and no other was tried at the face.", "The surface stress is rough: in our test on one face of a metal, it went from 0.8 to 1.9 N/m with the mesh and the thickness.", "The moments are sizes, for each element's outermost atoms, however deep those lie. Each is within a sphere whose radius is about 0.4 of its atom's shortest bond, so a change in that bond at the face changes the value by that alone.", "The cut breaks 25.7 Al–Al (2.66 to 3.18 Å), 18.7 Fe–Al (2.50 to 2.60 Å), 9.3 Sc–Fe (3.29 Å) and 7.0 Sc–Al (2.91 to 3.12 Å) bonds per nm², for the two new faces together.", "The slab's two sides differ, so its energy and stress are their means, and any pair of numbers is in the order of the terminations.", "The slab is bare and stoichiometric. A learned potential (PET-OMat) chose its cut and starting positions, from which r²SCAN relaxed it, with its middle held. A reconstruction may have been missed, and no other thickness was tried.", "The remaining notes are on the crystal's structure and ground state.", "r²SCAN can give a metal moments that are too large, or that the real one lacks, and can choose the wrong order."], "structure": {"cell": {"a": 8.609, "c": 4.97}, "sites": [["Sc", "2a", 0, 0, 0], ["Fe", "8f", 0.25, 0.25, 0.25], ["Al", "8i", 0.3375, 0, 0], ["Al", "8j", 0.2815, 0.5, 0]], "relaxed_in": "r²SCAN", "starting_structure": "a calculated one from the Materials Project", "slab": {"atoms": 39, "thickness_A": 12.9, "surface_cell": {"a": 4.97, "b": 8.61, "gamma": 90.0}}}, "values": {"mean_surface_energy_J_per_m2": 1.69, "work_function_eV": [4.38, 4.45], "mean_tensile_surface_stress_averaged_over_directions_N_per_m": 1.4, "outer_atoms_move_out_from_slab_middle_A": [{"Al": 0.04}, {"Al": 0.03, "Sc": -0.14}], "moment_within_spheres_of_topmost_atoms_μB": [{"Fe": 2.3}, {"Fe": 1.99}], "their_moment_within_spheres_in_the_crystal_μB": [{"Fe": 1.92}, {"Fe": 1.92}]}, "ground_state": {"method": "r²SCAN", "program": "dft", "energy_above_hull_meV_per_atom": 0, "magnetic_order": "ferromagnetic"}, "run_times": {"this_property": ["The learned potential PET-OMat, first guess at the structure, which DFT may not use (13 atoms): 11 s on 4 vCPUs (AMD EPYC).", "The learned potential PET-OMat, screening and relaxations of candidate slabs, 3 runs (at most 96 atoms): from 51 s (1 face) to 2.2 min (12 faces) on 16 vCPUs, summing to 5.0 min.", "r²SCAN relaxation in a fixed cell, 5 runs (spin-polarised, cell with vacuum): from 92 s (39 atoms, 40 k-points, 5 steps) to 2.9 min (39 atoms, 36 k-points, 5 steps) on 16 vCPUs (AMD EPYC), summing to 9.9 min.", "r²SCAN single point, 9 runs (spin-polarised): from 20 s (13 atoms, 11×11×11 k-mesh) to 5.3 min (39 atoms, 81 k-points, cell with vacuum) on 16 vCPUs, summing to 17 min.", "Together these used 8.4 vCPU-hours.", "These runs were for 5 cuts of its faces together."]}}